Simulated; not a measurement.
{"formula": "AuAl", "space_group": "Pnma", "property": "Bader charges", "method": {"name": "r²SCAN, with Bader's analysis of the density", "program": "our DFT code", "known_error": "In our tests on over 100 crystals, our DFT code's and VASP's mean charges of an element differed by 0.01 e in the median, and by about 0.3 e at most, in perchlorates, where our DFT code's match a calculation with all the electrons."}, "notes": ["A Bader charge is not an oxidation state: in a salt it's usually smaller, and in an alloy it also counts how the atoms share the space.", "Our own script averages the atoms' charges, and gives any maximum of the density on a bond between two like atoms of a non-metal or metalloid to those atoms.", "Electrons between the atoms, as in an electride, count as an atom's unless the density has a maximum there.", "The values leave out spin–orbit coupling."], "structure": {"cell": {"a": 6.195, "b": 3.568, "c": 6.247}, "sites": [["Au", "4c", 0.0076, 0.25, 0.1875], ["Al", "4c", 0.1767, 0.25, 0.5737]], "relaxed_in": "r²SCAN", "starting_structure": "a calculated one from the Alexandria database"}, "values": {"mean_charges_e": {"Au": -1.88, "Al": 1.88}, "mean_basin_volumes_Å3": {"Au": 27.2, "Al": 7.3}}, "ground_state": {"method": "r²SCAN", "program": "our DFT code", "energy_above_hull_meV_per_atom": 5, "magnetic_order": "none"}, "run_times": {"this_property": ["Our DFT code, r²SCAN single point with Bader charges (8 atoms, 648 k-points): 30 s on 4 vCPUs (AMD EPYC)."]}}